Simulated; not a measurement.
{"formula": "Cs2Na2ZnAs2", "space_group": "R-3m", "property": "band gap", "method": {"name": "HSE06, without phonons or spin–orbit coupling, but for the values that name the coupling", "program": "dft", "known_error": "In our tests on 150 semiconductors to which it gave 1 to 4 eV, HSE06 missed the measured gap by 0.3 eV on average, and was up to about 1 eV too narrow in ionic ones."}, "notes": ["HSE06's band edges were sought on its k-mesh, at points where the ground state's bands lie at or near their edges, and where its own levels pointed to a narrower gap. So a place that symmetry doesn't fix is usually taken from those bands, and is only rough.", "In our tests on 16 gaps under 4 eV, HSE06 with the coupling was 0.2 eV narrower than measured on average, and it can be 1 eV narrower in an ionic crystal.", "Coordinates of k are in the reciprocal axes of the conventional cell."], "structure": {"cell": {"a": 5.36, "c": 30.219}, "sites": [["Cs", "6c", 0, 0, 0.2054], ["Na", "6c", 0, 0, 0.3802], ["Zn", "3a", 0, 0, 0], ["As", "6c", 0, 0, 0.0751]], "relaxed_in": "r²SCAN+rVV10", "starting_structure": "a calculated one from the Open Quantum Materials Database"}, "values": {"band_gap_eV": 1.32, "gap_type": "indirect, but nearly direct", "valence_top_at": "near k = (0.25, 0, 0.25)", "conduction_bottom_at": "Γ", "least_direct_gap_eV": 1.33, "least_direct_gap_at": "Γ", "band_gap_with_spin_orbit_eV": 1.25}, "ground_state": {"method": "r²SCAN+rVV10", "program": "dft", "energy_above_hull_meV_per_atom": 72, "band_gap_eV": 1.01, "magnetic_order": "none"}, "notes_on_the_results": {"notes": ["The gap with spin–orbit coupling is HSE06's, less the 0.07 eV that the coupling takes from the gap in r²SCAN on this structure."]}, "run_times": {"this_property": ["HSE06 single point with band energies (7 atoms, 64 k-points, bands at 4 k-points): 16 s on 16 vCPUs (AMD EPYC).", "r²SCAN single point, 2 runs (7 atoms): 3 s (49 k-points) and 7 s (196 k-points) on 4 vCPUs (Intel Xeon).", "r²SCAN single point with band energies, 2 runs (7 atoms, 49 k-points): 5 s (bands at 21 k-points) and 8 s (bands at 36 k-points) on 4 vCPUs (Intel Xeon).", "r²SCAN+SOC single point with band energies (7 atoms, 49 k-points, with a search for the band edges over many further k-points): 10 s on 16 vCPUs (Intel Xeon).", "Together these used 8.5 vCPU-minutes.", "Of these, the runs added for a study of the band edges with spin–orbit coupling (methods run: r²SCAN, r²SCAN+SOC) used 4.2 vCPU-minutes.", "A calculation may also rest on runs that weren't added for it."]}}